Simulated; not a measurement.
{"material": "amorphous SiO₂/largely crystalline HfO₂ with an oxide layer of 75% In and 25% Ca", "family": "dipole layers between amorphous silica and largely crystalline hafnia", "design": {"dopant": "Ca", "codopant": "In", "share": 75}, "added_cations_1e14_per_cm2": {"Ca": 1.81, "In": 5.44}, "method": "Learned potentials made this structure. NEP89 quenched the two films, and PET-MAD relaxed them, and then, with every mass set to 25 u, melted the middle of the stack at 5000 K, held it at 3200 K for 4.5 ps, cooled it to 1400 K in 9 ps and then to 100 K, and relaxed it. r²SCAN at 500 eV (PAW, Γ point, dipole correction) then relaxed it for up to 12 steps, towards 0.12 eV/Å. Atoms tagged 0 stayed where the potentials put them, and those tagged 2 moved as one body. The undoped stacks' and crystalline oxides' values were calculated beforehand in the DFT code, with the same PAW files. A threshold shift is the vacuum step of a blank, which is the same stack with a layer of HfO₂, less this stack's.", "check_against_measurements": "This method missed its check: for six elements, differences between mean shifts were 0.32 V off, where 0.25 was allowed and predicting no change gives 0.44. That supports a large change's direction, and not its size. The other quantities are unchecked. No measured shift was compared for Ca. No measured shift was compared for In.", "limits": "There is no silicon channel, gate metal or fixed charge, and the layer was put at the interface by hand. The potentials have no explicit long-range electrostatics. PET-MAD's energies favour large dipoles more than r²SCAN's do, so it probably exaggerates differences between layers. The slab's free faces can set its gap. The melt's height is fixed by an assumed volume for each oxide, which the added thickness mostly repeats.", "note": "This is one small glass. Its step scatters from glass to glass by 0.6 to 1.2 V, depending on the layer, so only the mean of many is a prediction. A state's shares are as the DFT code divides it among the atoms, and another division would give other shares.", "zero_of_the_shifts": "The blank only adds HfO₂ to HfO₂, which should shift nothing, yet its vacuum step lies 0.26 ± 0.05 V from that of the stack with no layer, for an unknown cause. So the zero of these shifts is unsure by about that much, and those from the blank were mostly more negative than the measured ones.", "threshold_shift_of_all_cells_V": {"mean": -0.485, "standard_error": 0.079, "cells": 127, "mean_from_the_stack_with_no_layer": -0.219}, "r2SCAN": {"vacuum_step_hafnia_less_silica_eV": 0.064, "slab_gap_eV": 2.768, "highest_filled_state_shares": {"Si": 0.0, "O": 0.95, "Hf": 0.04, "In": 0.0, "Ca": 0.0}, "lowest_empty_state_shares": {"Si": 0.05, "O": 0.54, "Hf": 0.01, "In": 0.38, "Ca": 0.01}, "threshold_shift_V": -1.592, "largest_force_left_eV_per_angstrom": 0.099, "dopants": {"Ca": {"effective_coordination_number": 4.79, "oxygen_bond_angstrom": 2.375, "share_of_its_oxygens_on_Si": 0.82, "share_of_its_oxygens_on_Hf": 0.18}, "In": {"effective_coordination_number": 4.56, "oxygen_bond_angstrom": 2.127, "share_of_its_oxygens_on_Si": 0.62, "share_of_its_oxygens_on_Hf": 0.46}}, "Si_O_Si_bridges": 39, "oxygens_on_one_Si": 17, "O_O_bonds": 0}, "structure_from_the_learned_potentials": {"cell_angstrom": [10.5, 10.5, 29.0], "elements": "Si O O O O O O O O O Si O Si O O Si Si Si O O O O Si O O O O O Si O O Si O O O Si Si O O O O O O O O Si O Si O O Si Si Si O Si Si Si Si O O Si O O Si O O O Si O O Si O O O Hf Hf Hf O O Hf Hf O O O O Hf O O O Hf O O Hf O O O Hf O O Hf Hf Hf O Hf O O O O Hf O Hf O O O Hf Hf O O O O Hf O Hf O Hf O O O O Hf O O O O O O O Hf O O O O Hf Hf O O In O Ca Ca O In O O O In O O O O In In In", "tags": "1011111110001011000010010010010011111100010010001011111110001100110001112112111111112222111212121212212112212222211121222121221212221121112112221111111111111111111", "positions_angstrom": [[6.436, 3.736, 11.493], [1.604, 3.578, 8.706], [8.959, 1.873, 9.349], [10.051, 4.135, 10.167], [6.161, 4.655, 12.79], [8.117, 10.08, 10.225], [6.443, 0.464, 13.395], [4.122, 6.029, 10.83], [5.317, 2.237, 16.169], [5.848, 6.997, 9.069], [1.526, 3.075, 7.173], [8.261, 9.441, 5.442], [9.237, 2.812, 10.593], [1.726, 1.472, 7.108], [8.166, 6.329, 12.609], [8.046, 7.613, 11.577], [8.939, 3.014, 6.088], [4.393, 4.19, 7.115], [9.164, 0.213, 7.565], [5.529, 4.785, 6.057], [2.249, 0.001, 10.199], [5.599, 0.946, 6.271], [9.341, 0.075, 5.948], [9.2, 8.628, 12.308], [7.541, 5.536, 7.626], [2.897, 3.779, 6.51], [1.5, 1.456, 13.301], [0.413, 10.182, 5.686], [8.28, 0.438, 8.886], [5.539, 8.991, 16.005], [4.138, 5.215, 8.348], [7.196, 8.347, 6.074], [8.244, 7.028, 9.977], [6.391, 6.787, 14.522], [1.585, 5.802, 10.117], [2.474, 7.646, 13.777], [2.707, 6.783, 10.718], [5.728, 2.273, 11.478], [1.435, 9.415, 7.926], [3.192, 10.084, 6.037], [8.231, 4.339, 5.385], [6.659, 8.375, 11.701], [5.116, 2.912, 7.811], [6.744, 0.899, 8.6], [4.37, 0.126, 11.925], [7.1, 5.345, 6.067], [7.702, 2.66, 7.112], [7.386, 6.855, 8.57], [2.337, 7.232, 12.189], [7.171, 6.848, 5.386], [1.162, 4.243, 10.095], [5.062, 5.659, 9.597], [3.962, 2.325, 15.226], [6.081, 4.524, 10.113], [2.667, 9.502, 9.058], [7.166, 5.608, 13.697], [5.223, 1.276, 12.677], [1.708, 10.411, 6.669], [7.702, 8.119, 7.604], [9.097, 1.572, 5.296], [0.801, 2.675, 12.504], [1.698, 9.091, 13.666], [4.488, 10.1, 8.266], [6.295, 1.896, 7.409], [3.0, 8.042, 9.675], [1.667, 6.668, 14.772], [5.653, 8.899, 6.092], [4.717, 10.113, 6.657], [10.487, 3.394, 6.599], [1.75, 3.37, 11.347], [5.171, 7.534, 15.298], [8.372, 9.27, 15.938], [4.718, 5.919, 23.703], [1.656, 6.766, 17.747], [5.157, 5.956, 18.434], [6.156, 9.422, 22.177], [10.381, 2.502, 18.238], [6.628, 0.622, 17.763], [4.13, 0.386, 18.465], [7.845, 0.702, 19.519], [2.386, 7.528, 19.51], [8.885, 9.409, 19.504], [6.358, 4.216, 18.173], [4.064, 8.037, 18.639], [2.276, 5.921, 23.652], [0.906, 2.422, 22.171], [9.968, 9.421, 23.703], [5.042, 0.672, 21.885], [3.688, 2.491, 19.694], [5.164, 2.467, 18.241], [1.583, 9.392, 19.893], [10.29, 7.672, 21.889], [5.439, 9.37, 18.117], [5.043, 7.67, 21.89], [0.114, 3.774, 13.398], [10.292, 4.172, 21.887], [9.631, 9.438, 17.416], [2.276, 2.422, 23.645], [8.937, 2.439, 19.803], [8.822, 4.17, 23.28], [6.159, 2.421, 22.182], [7.799, 4.157, 19.578], [9.968, 5.921, 23.703], [7.894, 7.618, 19.586], [3.01, 3.611, 15.36], [5.042, 4.17, 21.889], [2.318, 0.669, 21.69], [1.093, 5.889, 20.084], [0.907, 5.922, 22.177], [2.276, 9.425, 23.65], [3.57, 4.169, 23.278], [7.527, 2.424, 23.659], [7.57, 4.167, 21.696], [6.376, 9.48, 19.973], [2.565, 4.155, 19.55], [10.387, 5.787, 18.425], [7.57, 0.677, 21.696], [1.143, 2.468, 20.027], [7.569, 7.671, 21.695], [4.717, 9.42, 23.701], [3.57, 0.67, 23.275], [8.944, 5.881, 19.902], [6.156, 5.92, 22.179], [9.403, 7.463, 17.93], [3.571, 7.67, 23.279], [7.526, 9.425, 23.65], [6.572, 7.54, 18.098], [2.32, 4.173, 21.691], [10.446, 2.461, 16.141], [8.821, 7.671, 23.279], [9.97, 2.42, 23.7], [10.29, 0.671, 21.885], [9.166, 4.218, 17.981], [3.669, 5.876, 19.85], [4.717, 2.419, 23.704], [6.402, 2.317, 19.933], [10.091, 1.856, 11.635], [2.446, 0.771, 19.505], [7.527, 5.922, 23.652], [0.567, 9.514, 16.108], [6.42, 5.928, 20.088], [2.319, 7.671, 21.695], [0.907, 9.421, 22.175], [8.822, 0.671, 23.28], [3.231, 0.912, 15.49], [4.025, 7.807, 14.17], [2.367, 10.419, 12.262], [1.39, 1.097, 17.894], [5.732, 9.616, 10.238], [10.102, 8.185, 14.48], [4.468, 2.257, 13.669], [8.362, 0.042, 12.419], [7.978, 4.715, 14.748], [8.724, 1.071, 14.274], [9.179, 0.845, 17.907], [9.176, 3.104, 14.68], [3.904, 4.277, 17.92], [4.547, 6.479, 16.405], [7.995, 3.328, 11.463], [1.234, 4.19, 17.984], [1.257, 0.912, 15.685], [2.616, 5.378, 16.291], [6.992, 0.29, 15.53]]}, "structure_after_r2SCAN": {"cell_angstrom": [10.5, 10.5, 29.0], "elements": "Si O O O O O O O O O Si O Si O O Si Si Si O O O O Si O O O O O Si O O Si O O O Si Si O O O O O O O O Si O Si O O Si Si Si O Si Si Si Si O O Si O O Si O O O Si O O Si O O O Hf Hf Hf O O Hf Hf O O O O Hf O O O Hf O O Hf O O O Hf O O Hf Hf Hf O Hf O O O O Hf O Hf O O O Hf Hf O O O O Hf O Hf O Hf O O O O Hf O O O O O O O Hf O O O O Hf Hf O O In O Ca Ca O In O O O In O O O O In In In", "tags": "1011111110001011000010010010010011111100010010001011111110001100110001112112111111112222111212121212212112212222211121222121221212221121112112221111111111111111111", "positions_angstrom": [[6.488, 3.69, 11.391], [1.604, 3.578, 8.706], [8.952, 1.873, 9.344], [10.06, 4.177, 10.111], [6.197, 4.58, 12.7], [8.135, 10.03, 10.188], [6.538, 0.34, 13.078], [4.094, 6.017, 10.797], [5.424, 1.986, 15.806], [5.848, 6.997, 9.069], [1.526, 3.075, 7.173], [8.261, 9.441, 5.442], [9.286, 2.837, 10.555], [1.726, 1.472, 7.108], [8.316, 6.198, 12.525], [8.102, 7.491, 11.519], [8.939, 3.014, 6.088], [4.393, 4.19, 7.115], [9.164, 0.213, 7.565], [5.529, 4.785, 6.057], [2.242, 0.015, 10.132], [5.599, 0.946, 6.271], [9.341, 0.075, 5.948], [9.234, 8.545, 12.177], [7.541, 5.536, 7.626], [2.897, 3.779, 6.51], [1.575, 1.447, 13.157], [0.413, 10.182, 5.686], [8.28, 0.438, 8.886], [5.586, 8.868, 15.721], [4.138, 5.215, 8.348], [7.196, 8.347, 6.074], [8.312, 6.962, 9.91], [6.495, 6.718, 14.316], [1.58, 5.861, 9.973], [2.518, 7.636, 13.602], [2.713, 6.821, 10.584], [5.827, 2.225, 11.216], [1.435, 9.415, 7.926], [3.192, 10.084, 6.037], [8.231, 4.339, 5.385], [6.659, 8.108, 11.632], [5.116, 2.912, 7.811], [6.744, 0.899, 8.6], [4.474, 0.015, 11.629], [7.1, 5.345, 6.067], [7.702, 2.66, 7.112], [7.386, 6.855, 8.57], [2.28, 7.332, 12.005], [7.171, 6.848, 5.386], [1.168, 4.303, 10.056], [5.068, 5.651, 9.593], [4.045, 2.125, 14.889], [6.132, 4.548, 10.053], [2.73, 9.537, 9.005], [7.256, 5.498, 13.578], [5.341, 1.166, 12.36], [1.708, 10.411, 6.669], [7.702, 8.119, 7.604], [9.097, 1.572, 5.296], [0.882, 2.712, 12.446], [1.776, 9.106, 13.564], [4.488, 10.1, 8.266], [6.295, 1.896, 7.409], [3.101, 8.058, 9.564], [1.734, 6.569, 14.51], [5.653, 8.899, 6.092], [4.717, 10.113, 6.657], [10.487, 3.394, 6.599], [1.797, 3.478, 11.306], [5.228, 7.42, 15.026], [8.408, 9.108, 15.528], [4.861, 5.674, 23.337], [1.757, 6.553, 17.396], [5.275, 5.727, 18.076], [6.3, 9.177, 21.81], [10.525, 2.255, 17.913], [6.733, 0.43, 17.448], [4.244, 0.16, 18.132], [7.977, 0.486, 19.188], [2.497, 7.304, 19.16], [8.986, 9.162, 19.129], [6.483, 3.972, 17.804], [4.178, 7.818, 18.313], [2.42, 5.676, 23.286], [1.05, 2.176, 21.805], [10.112, 9.176, 23.336], [5.185, 0.427, 21.519], [3.817, 2.267, 19.336], [5.282, 2.236, 17.908], [1.707, 9.156, 19.555], [10.434, 7.426, 21.522], [5.539, 9.149, 17.816], [5.186, 7.425, 21.523], [0.181, 3.791, 13.354], [10.436, 3.927, 21.521], [9.626, 9.204, 17.051], [2.42, 2.176, 23.278], [9.074, 2.219, 19.466], [8.966, 3.924, 22.914], [6.303, 2.176, 21.815], [7.926, 3.919, 19.21], [10.112, 5.675, 23.336], [8.004, 7.365, 19.22], [3.125, 3.427, 15.04], [5.186, 3.924, 21.522], [2.461, 0.423, 21.323], [1.217, 5.65, 19.712], [1.051, 5.677, 21.81], [2.42, 9.179, 23.283], [3.713, 3.923, 22.911], [7.671, 2.178, 23.292], [7.714, 3.921, 21.33], [6.506, 9.242, 19.628], [2.693, 3.934, 19.193], [10.495, 5.558, 18.054], [7.713, 0.431, 21.33], [1.282, 2.231, 19.664], [7.712, 7.425, 21.329], [4.861, 9.175, 23.334], [3.714, 0.424, 22.908], [9.079, 5.637, 19.528], [6.3, 5.674, 21.812], [9.472, 7.205, 17.521], [3.715, 7.424, 22.912], [7.67, 9.179, 23.283], [6.679, 7.318, 17.73], [2.463, 3.927, 21.324], [10.637, 2.206, 15.844], [8.965, 7.425, 22.913], [10.114, 2.174, 23.334], [10.434, 0.425, 21.518], [9.288, 3.966, 17.59], [3.796, 5.648, 19.482], [4.861, 2.173, 23.337], [6.534, 2.09, 19.58], [10.177, 1.898, 11.559], [2.575, 0.53, 19.166], [7.671, 5.677, 23.285], [0.631, 9.21, 15.859], [6.557, 5.687, 19.707], [2.463, 7.425, 21.328], [1.05, 9.176, 21.809], [8.966, 0.425, 22.913], [3.345, 0.687, 15.093], [4.095, 7.722, 13.889], [2.507, 10.427, 12.173], [1.523, 0.84, 17.553], [5.788, 9.348, 10.164], [10.112, 7.874, 14.235], [4.522, 2.119, 13.326], [8.517, 0.011, 12.299], [8.039, 4.616, 14.649], [8.735, 1.046, 14.104], [9.286, 0.628, 17.563], [9.258, 3.025, 14.618], [4.029, 4.053, 17.559], [4.608, 6.312, 16.075], [8.054, 3.34, 11.435], [1.357, 3.97, 17.623], [1.376, 0.582, 15.397], [2.706, 5.183, 15.97], [7.022, 0.187, 15.255]]}, "run_times": ["melt and quench of 2 cells with the learned potential PET-MAD, 64 runs (163 atoms): 2,152 to 5,158 s each on 4 vCPUs (AMD EPYC, Intel Xeon).", "r²SCAN relaxation, 127 runs (163 atoms): 127 to 1,056 s each on 16 vCPUs (AMD EPYC, Intel Xeon).", "HSE06 single point, 4 runs (163 atoms): 449 to 488 s each on 16 vCPUs (AMD EPYC)."]}